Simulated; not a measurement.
{"formula": "Gd2Zr2O7", "space_group": "P2_1/c", "property": "effective masses", "method": {"name": "r²SCAN without spin–orbit coupling or phonons, as the bare bands' conductivity masses, averaged over each edge's carriers at 300 K", "program": "The DFT code and BoltzTraP2 26.3.1"}, "notes": ["A carrier's mass is the harmonic mean over directions.", "The distance to the next band is the least at one k-point, among the states within 0.1 eV of the edge.", "A density-of-states mass is that of one band with both spins which would hold as many carriers.", "Spin–orbit coupling on its heavy atoms can change the masses markedly.", "The moments are held in their order, which a real crystal may have lost at 300 K. Another order, even of nearly the same energy, can halve or double a heavy mass.", "Coordinates of k are in the reciprocal axes of the conventional cell.", "The remaining notes are on the crystal's structure and ground state.", "The gap in r²SCAN is typically 20 to 30% too narrow, by our tests.", "r²SCAN can choose the wrong magnetic order, or give one to a crystal that really has none."], "caution": "Some of these results are doubtful; see the notes after them.", "values": {"electron_mass_mₑ": 5.1, "electron_masses_by_direction_mₑ": {"at 19° from a": 3.1, "along b": 5.9, "at 19° from the normal to the ab plane": 11}, "electron_density_of_states_mass_mₑ": 5.2, "effective_density_of_conduction_states_at_300_K_per_cm3": 3e+20, "conduction_bottom_at": "near k = (0.5, 0.29, −0.02)", "distance_to_the_next_conduction_band_of_its_spin_eV": 0.0, "distance_to_the_conduction_bottom_of_the_other_spin_eV": 0.06, "hole_mass_mₑ": 10, "hole_masses_by_direction_mₑ": {"at 7° from the normal to the bc plane": 4.9, "along b": 20, "at 7° from c": 30}, "hole_density_of_states_mass_mₑ": 10, "effective_density_of_valence_states_at_300_K_per_cm3": 8.5e+20, "valence_top_at": "near k = (0.25, 0, 0)", "distance_to_the_next_valence_band_of_its_spin_eV": 0.0, "distance_to_the_valence_top_of_the_other_spin_eV": 0.02}, "structure": {"cell": {"a": 7.233, "b": 6.779, "c": 12.784, "beta": 105.23}, "sites": [["Gd", "4e", 0.0299, 0.0926, 0.3591], ["Gd", "4e", 0.1796, 0.138, 0.1111], ["Zr", "4e", 0.307, 0.5888, 0.3884], ["Zr", "4e", 0.4414, 0.6084, 0.1066], ["O", "4e", 0.0654, 0.7366, 0.8286], ["O", "4e", 0.0872, 0.0854, 0.9212], ["O", "4e", 0.1812, 0.0518, 0.5425], ["O", "4e", 0.2976, 0.1406, 0.2951], ["O", "4e", 0.3107, 0.5959, 0.232], ["O", "4e", 0.4088, 0.5796, 0.5759], ["O", "4e", 0.453, 0.6592, 0.9394]], "relaxed_in": "r²SCAN", "starting_structure": "a calculated one from the Materials Project"}, "ground_state": {"method": "r²SCAN", "program": "dft", "energy_above_hull_meV_per_atom": 98, "magnetic_order": "ferrimagnetic", "kind_of_order_is_decided_in_this_method": false}, "notes_on_the_results": {"notes": ["The conduction bottom may be gadolinium's empty 4f level, as it chiefly was in 13 of the 29 crystals with Gd and a gap over 4 eV whose edges we analysed. The electrons' masses then depend strongly on where that level falls, and in one repeat a second code's was nearly three times as heavy.", "The remaining notes are on the crystal's structure and ground state.", "The crystal's relaxation moved far from the starting structure.", "Another structure of this formula, one from the Materials Project in space group Fd-3m, lies 79 meV per atom below the crystal.", "The magnetic order is undecided, since the lowest states are too close to rank with confidence. Its opposed Gd moments are equal, as in an antiferromagnet, and it counts as ferrimagnetic only because no symmetry relates their sites."], "on_the_method": {"known_error": "We have no test on magnets or on bands as narrow as its electrons' and holes', whose masses depend strongly on the functional, and whose real carriers often hop as small polarons."}}, "run_times": {"this_property": ["r²SCAN single point with band energies, 11 runs (44 atoms, 72 k-points, spin-polarised): from 52 s (bands at 5 k-points) to 5.1 min (bands at 111 k-points) on 16 vCPUs, summing to 31 min.", "BoltzTraP2, band interpolation and Boltzmann transport (44 atoms, 39 bands, 479 irreducible k-points): 24 s on 4 vCPUs (AMD EPYC).", "Together these used 8.3 vCPU-hours."]}}